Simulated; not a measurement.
{"material": "amorphous As₂₀Te₅₃S₂₇", "nominal_atomic_percent": {"As": 20.0, "S": 27.0, "Te": 53.0}, "how_its_cells_were_made": "A learned potential (a NEP) cooled 6 melts of about 100 atoms (starting temperature 1200 K) at 0.7 K/ps, under 0.3 GPa, and another, PET-MAD, annealed them. VASP, in r²SCAN+rVV10 without spin, then relaxed each glass's atoms and volume at 0 K. The melts were cooled under a load, which was chosen to bring six trial glasses near their measured densities. So fast a quench leaves more disorder than a real glass has, and the composition may really crystallise or unmix.", "cells": 6, "density": {"method": "The volume that VASP's r²SCAN+rVV10 gave after the learned potential's quench.", "known_error": "It was about 4% under the measured density in 32 chalcogenide glasses and films.", "g_per_cm3": 4.8}, "thermal_conductivity": {"method": "Calculated by the harmonic theory of Allen and Feldman, in r²SCAN+rVV10 without spin, by our plane-wave PAW DFT code. That relaxed each cell's atoms again at its volume, to 0.003 eV/Å, and found its force constants by perturbation theory, at 300 eV and Γ. They were interpolated to 4×4×4 wavevectors, with the long-ranged forces of the Born charges. Those forces are left out in cell 3, where the filled and empty levels at that k-point, which may be a defect's, lie within 0.5 eV, and the levels there are smeared by 0.05 eV. A mode's diffusivity sums its couplings to the others by the heat flux, and we gave that sum's delta function a Gaussian's standard deviation of 0.34 to 0.36 meV, which is four spacings of the lower half of the modes. The modes have Bose–Einstein statistics, and the structure is frozen at every temperature. Anharmonicity, the long free paths of sound waves, any electrons' heat and a film's interfaces are left out.", "known_error": "It usually reads low, and it failed its check on changes. For about 35 chalcogenide glasses and films at room temperature, it gave a median of about 0.75 of the measured value, and 0.6 to 1.15 for eight in ten. Most bulk selenides read about 0.7, as did Ge₂Sb₂Te₅, the best-measured film, while one laboratory's films and two Te-rich glasses mostly read high. It followed the changes among bulk Ge–Ga–Se glasses, but among like tellurides it did worse than assuming none. Other temperatures are unchecked, and many such glasses soften or crystallise below 600 K.", "numerical_tests": "In tests on about ten chalcogenide cells, another k-point moved the value at 300 K by up to 4%, and the recommended 500 eV by about 1% at most. Leaving out the Born charges' forces lowered it by 2 to 6%. VASP's force constants, with our own sum, gave 7% more in one cell. Twice the atoms moved GeSe₂'s by −1 ± 3%.", "cautions": ["Some of these results are doubtful; see the notes after them."], "at_300_k_w_per_m_k": 0.139, "its_standard_error_over_the_cells": 0.002, "by_cell_at_300_k_w_per_m_k": {"1": 0.143, "2": 0.141, "3": 0.134, "4": 0.141, "5": 0.131, "6": 0.14}, "thermal_diffusivity_at_300_k_mm2_per_s": 0.111, "by_temperature_w_per_m_k": {"100 K": 0.128, "150 K": 0.134, "200 K": 0.137, "250 K": 0.138, "300 K": 0.139, "400 K": 0.139, "500 K": 0.14, "600 K": 0.14}, "notes_on_the_results": {"cautions": ["In cell 1, some interpolated modes away from Γ are imaginary, and are left out.", "Cell 4: It had an imaginary mode of 2.3 cm⁻¹ at Γ, and was pushed along that and relaxed again."]}}, "minimum_thermal_conductivity": {"method": "Cahill and Pohl's formula, for comparison, with the speeds of sound from Voigt's averages of VASP's r²SCAN+rVV10 elastic constants. For those a learned potential proposed how the ions follow a strain.", "known_error": "It reads high. For about 35 chalcogenides, the value at 300 K was a median 1.3 times the measured one, and 1.1 to 2.1 for eight in ten. Such cells' Young's moduli average about 14% under the measured ones, so the speeds are probably a little low.", "longitudinal_and_transverse_speeds_km_per_s": [2.24, 1.23], "at_300_k_w_per_m_k": 0.26, "at_high_temperature_w_per_m_k": 0.26}, "thermodynamics": {"method": "Our harmonic sums over the same r²SCAN+rVV10 modes of our DFT code, at constant volume.", "known_error": "They weren't checked against measurements. They leave out anharmonicity, expansion, the glass transition and the configurational entropy.", "heat_capacity_j_per_g_k": {"100 K": 0.198, "150 K": 0.229, "200 K": 0.245, "250 K": 0.254, "300 K": 0.26, "400 K": 0.265, "500 K": 0.268, "600 K": 0.27}, "vibrational_entropy_at_300_k_j_per_k_and_mole_of_atoms": 43.9, "zero_point_energy_mev_per_atom": 25.2}, "vibrations": {"method": "Our sums over the same harmonic r²SCAN+rVV10 modes and Allen–Feldman diffusivities of our DFT code, with the cells pooled. A participation ratio is 1 where all atoms share a mode's energy equally.", "known_error": "They weren't checked against measurements. In four cells of various glasses, VASP's wavenumbers agreed within about 5 cm⁻¹ (root mean square). So small a cell describes the lowest band poorly, and overstates a localised mode's participation ratio.", "columns": ["per cent of the modes", "their mean diffusivity in mm²/s", "per cent of the conductivity at 300 K", "their mean participation ratio at Γ", "per cent of the infrared intensity at Γ, by the Born charges of cells 1, 2, 4, 5 and 6"], "by_wavenumber_per_cm": {"0 to 50": [20.4, 0.273, 52.4, 0.4, 5.2], "50 to 100": [27.9, 0.133, 34.7, 0.38, 13.0], "100 to 150": [16.4, 0.047, 7.1, 0.2, 13.9], "150 to 200": [15.7, 0.025, 3.6, 0.14, 10.3], "200 to 250": [2.8, 0.011, 0.3, 0.05, 8.2], "250 to 300": [4.1, 0.018, 0.6, 0.06, 20.3], "300 to 350": [7.1, 0.018, 1.0, 0.08, 20.5], "350 to 400": [5.5, 0.01, 0.4, 0.06, 8.6], "450 to 500": [0.1, 0.0, 0.0, 0.02, 0.0]}}, "dielectric_response": {"method": "Perturbation theory in r²SCAN+rVV10 by our DFT code, on one shifted k-point, with the ions' part from the harmonic modes at Γ. One soft mode can dominate that part in a cell, so these are medians over cells 1, 2, 4, 5 and 6.", "known_error": "These weren't checked against measurements, and defect levels in a quenched cell's gap can inflate them. In 99 chalcogenide cells the electronic constant was a median 6% above that of a method in VASP, and the static one 9%. In cells 1, 2, 4, 5 and 6, the program warned that the k-points may be too few for this response.", "electronic_dielectric_constant": 13.9, "static_dielectric_constant": 31.6, "mean_born_charges_e": {"As": 2.28, "S": -1.89, "Te": 0.08}}, "run_times": ["r²SCAN+rVV10 relaxation, perturbation theory with a field and Allen–Feldman sums in our DFT code, 5 runs (100 atoms): 981 to 1,934 s each on 16 vCPUs (AMD EPYC, Intel Xeon).", "r²SCAN+rVV10 relaxation, perturbation theory and Allen–Feldman sums in our DFT code (100 atoms): 1,060 s on 16 vCPUs (AMD EPYC)."]}